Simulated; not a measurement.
{"formula": "CsRb3I4", "space_group": "Pm-3m", "property": "refractive index and optical absorption", "method": {"name": "r²SCAN with spin–orbit coupling, by independent particles, with the shift that would give HSE06's gap without the coupling, and without excitons, local fields or phonons", "program": "dft", "known_error": "In our tests it missed 15 measured gaps of compounds of Tl, Pb or Bi by 0.4 eV on average, mostly too low, and eight refractive indices were 4% too high."}, "notes": ["Each transition is smeared by 0.1 eV, which limits how well an onset is placed.", "The onsets rest on HSE06's gap, which is too narrow in such halides, and leave out excitons, which lower a real edge and so take back part of that error. In our tests on five, that gap lay from 1.5 eV under the measured edge of absorption to 0.3 above it.", "The remaining notes are on the crystal's structure and ground state.", "The gap of a halide in r²SCAN+rVV10 is typically 25 to 35% too narrow, by our tests.", "With spin–orbit coupling a gap in r²SCAN+rVV10 is usually too narrow, so it needn't be nearer the real one than the gap without."], "structure": {"cell": {"a": 7.413}, "sites": [["Cs", "1a", 0, 0, 0], ["Rb", "3c", 0, 0.5, 0.5], ["I", "1b", 0.5, 0.5, 0.5], ["I", "3d", 0.5, 0, 0]], "relaxed_in": "r²SCAN+rVV10", "starting_structure": "a calculated one from the Alexandria database"}, "values": {"refractive_index_at_long_wavelengths": 1.7, "electronic_permittivity": 2.88, "refractive_index_at_589_nm": 1.73, "abbe_number": 26, "onset_of_direct_absorption_at_1_per_μm_eV": 4.6, "onset_above_band_gap_eV": 0.04, "onset_of_direct_absorption_at_10_per_μm_eV": 5.44, "direct_absorption_at_589_nm_per_μm": 0, "efficiency_of_an_ideal_solar_cell_0.5_μm_thick_by_direct_absorption_percent": 0.0}, "ground_state": {"method": "r²SCAN+rVV10", "program": "dft", "energy_above_hull_meV_per_atom": 18, "magnetic_order": "none"}, "notes_on_the_results": {"notes": ["Every transition is moved up by 0.40 eV, which without the coupling would make the least direct gap 4.86 eV, as in HSE06. The coupling narrows r²SCAN's least direct gap by 0.30 eV, to 4.17 eV, which the shift makes 4.56 eV. It narrows r²SCAN's band gap by 0.30 eV, and the same change turns the 4.86 eV in HSE06 into 4.56 eV.", "Up to 12 eV, the mean ε₂, smoothed by 0.1 eV, has peaks of 4.3 at 6.8 eV and 4.2 at 8.5 eV.", "Without the coupling, by the same functional and shift, absorption would reach 1 per μm at 4.89 eV, which is 0.03 eV above its band gap of 4.86 eV; the index at 589 nm would be 1.73; the Abbe number would be 27.1; a film's efficiency would be 0.0%."]}, "run_times": {"this_property": ["r²SCAN single point, 2 runs (8 atoms): 5 s (3×3×3 k-mesh) and 6 s (5×5×5 k-mesh) on 4 vCPUs (AMD EPYC).", "r²SCAN single point with band energies, 2 runs (8 atoms, 3×3×3 k-mesh): 5 s (bands at 2 k-points) and 7 s (bands at 14 k-points) on 4 vCPUs (AMD EPYC).", "HSE06 single point with band energies (8 atoms, 3×3×3 k-mesh, bands at 3 k-points): 17 s on 16 vCPUs (Intel Xeon).", "r²SCAN+SOC single point with band energies (8 atoms, 3×3×3 k-mesh, with a search for the band edges over many further k-points): 11 s on 16 vCPUs (Intel Xeon).", "r²SCAN+SOC single point with independent-particle optics (8 atoms, 54 k-points, 11,664-point k-mesh for the optics, 236 bands): 19 min on 16 vCPUs (Intel Xeon).", "r²SCAN single point with independent-particle optics (8 atoms, 54 k-points, 11,664-point k-mesh for the optics, 118 bands): 2.2 min on 16 vCPUs (Intel Xeon).", "r²SCAN single point with independent-particle optics (8 atoms, 54 k-points, 118 bands, k·p interpolation between the k-points): 39 s on 4 vCPUs (Intel Xeon).", "Together these used 5.8 vCPU-hours."]}}